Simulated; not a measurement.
{"formula": "RbKS2", "space_group": "P-62m", "property": "relaxed structure and formation energy", "method": {"name": "r²SCAN+rVV10", "program": "dft"}, "notes": ["A learned potential took the relaxation's first steps, and DFT finished it. No distortion of lower symmetry was looked for, except any that an order of spins or orbitals brings, so the crystal may be unstable against one.", "The hull is built from a list of measured and predicted phases of these elements, in the same method. Most of those were relaxed by a learned potential and then loosely by DFT, which in a few left the potential's cell as it was.", "A label such as S1 counts that element's sites, in the structure's order.", "The formation energy is relative to bcc Rb, bcc K and orthorhombic S₈.", "Our list of phases has no other structure of this formula, so none was compared.", "The gap in r²SCAN+rVV10 is typically 20 to 30% too narrow, by our tests."], "structure": {"cell": {"a": 8.584, "c": 5.993}, "sites": [["Rb", "3f", 0.363, 0, 0], ["K", "3g", 0.6941, 0, 0.5], ["S", "2e", 0, 0, 0.1778], ["S", "4h", "1/3", "2/3", 0.3225]], "relaxed_in": "r²SCAN+rVV10", "before_relaxation": {"source": "a calculated one from the Open Quantum Materials Database", "space_group": "P-62m", "cell": {"a": 8.69, "c": 6.075}, "sites": [["Rb", "3f", 0.3608, 0, 0], ["K", "3g", 0.6933, 0, 0.5], ["S", "2e", 0, 0, 0.1762], ["S", "4h", "1/3", "2/3", 0.3242]]}}, "values": {"formation_energy_eV_per_atom": -1.114, "energy_above_hull_meV_per_atom": 0, "cohesive_energy_eV_per_atom": 3.09, "band_gap_eV": 1.82, "gap_is_direct": false, "least_direct_gap_eV": 2.0, "density_g_per_cm3": 2.46, "volume_Å3_per_atom": 31.87, "magnetic_order": "none", "dimensions_of_bonding": 3, "is_polar": false, "nearest_neighbours_Å": {"S–S": 2.13, "K–S": 3.17, "Rb–S": 3.29}, "neighbours": {"Rb": "6 S (2 at 3.29 and 4 at 3.36 Å)", "K": "6 S (4 at 3.17 and 2 at 3.26 Å)", "S1": "1 S at 2.13 Å, 3 K at 3.26 Å and 3 Rb at 3.29 Å", "S2": "1 S at 2.13 Å, 3 K at 3.17 Å and 3 Rb at 3.36 Å"}, "lowest_mixture_of_other_formulas": [{"formula": "K2S2", "space_group": "P-62m", "share_of_atoms": 0.5, "formation_energy_eV_per_atom": -1.119, "structure_is_from": "the Materials Project"}, {"formula": "Rb2S2", "space_group": "P-62m", "share_of_atoms": 0.5, "formation_energy_eV_per_atom": -1.103, "structure_is_from": "the Materials Project"}], "energy_above_that_mixture_meV_per_atom": -3}, "notes_on_the_results": {"notes": ["The relaxed crystal is itself among the listed phases, one from OQMD.", "No moments survive from a start with parallel spins.", "The band gap is indirect, from Γ to A. The least direct gap lies at A."], "on_the_method": {"known_error": "On compounds with a large volume per atom in our tests, it missed measured formation enthalpies by 0.06 eV per atom and volumes by 1.7% on average. Its competing phases and elements may have used any of our builds. Put on one zero, their energies agreed within 0.13 meV per atom in nine of ten, but about one magnetic run in fifty ended in another state."}}, "run_times": {"relaxation_and_ground_state": ["The learned potential PET-MAD, first guess at the structure, which DFT may not use (12 atoms): 15 s on 4 vCPUs (Intel Xeon).", "r²SCAN+rVV10 single point, 2 runs (12 atoms): 21 s (36 k-points, spin-polarised) and 22 s (175 k-points) on 4 vCPUs (Intel Xeon).", "r²SCAN+rVV10 relaxation (12 atoms, 36 k-points, 5 steps): 18 s on 4 vCPUs (Intel Xeon).", "r²SCAN+rVV10 single point with band energies (12 atoms, 36 k-points, bands at 45 k-points): 13 s on 16 vCPUs (Intel Xeon).", "r²SCAN+rVV10 single point with band energies, 2 runs (12 atoms, 36 k-points): 15 s (bands at 12 k-points) and 35 s (bands at 13 k-points) on 4 vCPUs (Intel Xeon).", "Together these used 12 vCPU-minutes."]}}